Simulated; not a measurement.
{"series": "Binding of Cl⁻, to give Co(II) with n × chloride, at a net charge of +2 − n", "what_changes": "the number of ligands, n", "about": "These values are gathered from the members' own records, and the series may have further members that aren't given here. A pair of members is compared in the methods that have both. The methods disagree on it if two put it in opposite orders, each by more than any stated margin, and it's otherwise too close to tell if one is within that margin. Signs are counted likewise. A percentage is null where the mean size is within the margin. Agreement between methods doesn't show that they're right.", "quantities": [{"quantity": "log₁₀ K of binding, with 12 outer waters", "methods_and_checks": ["Single points in def2-TZVPD and SMD water, with any CCSD(T) in a local approximation (DLPNO) and near its basis limit, on B3LYP-D4's structures and vibrations of the lowest forms that a learned potential proposed, at 25 °C. Any CCSD(T) has ωB97M-V's outer waters. All methods share their arrangements, which scatter by about 6 kJ/mol a solute, so small differences between members may be chance. Against 553 binding constants that were measured, or follow from measured constants, ωB97M-V's values with 12 outer waters were 2.5 powers of ten off on average (50% of their mean size), with a mean error of +1.8. The other methods' average misses were: PBE0-D3(BJ) 3.3, r²SCAN-D4 2.9, CCSD(T) 2.5 (on 131). Between like-charged cases that differ only in the ion or the ligand, the 2741 changes were off by 67% of their measured mean size, and 92% of the 1754 of a power of ten or more had the right sign. Within one oxidation state, the 2708 changes were off by 67% of their measured mean size, and 92% of the 1736 of a power of ten or more had the right sign. The check of ωB97M-V, whose marks were 2 powers of ten, 50% and 85%, was missed."], "members": [{"member": "n = 1", "note": "[Co(H₂O)₆]²⁺ + Cl⁻ ⇌ [CoCl(H₂O)₅]⁺ + H₂O.", "ωB97M-V": 1.1, "PBE0-D3(BJ)": 1.4, "r²SCAN-D4": 1.3}, {"member": "n = 2", "note": "[CoCl(H₂O)₅]⁺ + Cl⁻ ⇌ [CoCl₂(H₂O)₄] + H₂O.", "ωB97M-V": -1.4, "PBE0-D3(BJ)": -1.4, "r²SCAN-D4": -1.8}, {"member": "n = 3", "note": "[CoCl₂(H₂O)₄] + Cl⁻ ⇌ [CoCl₃(H₂O)₃]⁻ + H₂O.", "ωB97M-V": -3.2, "PBE0-D3(BJ)": -3.6, "r²SCAN-D4": -3.2}, {"member": "n = 4", "note": "[CoCl₃(H₂O)₃]⁻ + Cl⁻ ⇌ [CoCl₄]²⁻ + 3 H₂O.", "ωB97M-V": -4.1, "PBE0-D3(BJ)": 0.0, "r²SCAN-D4": -3.0}], "agreement": {"margin": 0.5, "all methods": {"on_each_member's_sign": {"agree": 3, "disagree": 0, "too_close_to_tell": 1}, "on_each_pair's_order": {"agree": 4, "disagree": 2}}, "PBE0-D3(BJ) against ωB97M-V": {"on_each_member's_sign": {"agree": 3, "disagree": 0, "too_close_to_tell": 1}, "on_each_pair's_order": {"agree": 4, "disagree": 2}, "mean_difference": 1.0, "mean_absolute_difference_as_percent_of_the_mean_size": 49.0, "mean_absolute_difference_in_changes_between_members_as_percent_of_their_mean_size": 79.3}, "r²SCAN-D4 against ωB97M-V": {"on_each_member's_sign": {"agree": 4, "disagree": 0}, "on_each_pair's_order": {"agree": 5, "disagree": 0, "too_close_to_tell": 1}, "mean_difference": 0.225, "mean_absolute_difference_as_percent_of_the_mean_size": 17.3, "mean_absolute_difference_in_changes_between_members_as_percent_of_their_mean_size": 27.0}}}, {"quantity": "log₁₀ K of binding, with no outer waters", "methods_and_checks": ["Single points in def2-TZVPD and SMD water, with any CCSD(T) in a local approximation (DLPNO) and near its basis limit, on B3LYP-D4's structures and vibrations of the lowest forms that a learned potential proposed, at 25 °C. Each species' form was chosen by ωB97M-V, allowing for outer waters, and so needn't be its lowest without them, or in another method. Against 553 binding constants that were measured, or follow from measured constants, ωB97M-V's values with no outer waters were 9.3 powers of ten off on average (185% of their mean size), with a mean error of +9.3. The other methods' average misses were: PBE0-D3(BJ) 10.0, r²SCAN-D4 10.1, LC-ωPBE-D3(BJ) 10.4, CCSD(T) 9.1 (on 188). Between like-charged cases that differ only in the ion or the ligand, the 2741 changes were off by 121% of their measured mean size, and 93% of the 1754 of a power of ten or more had the right sign. Within one oxidation state, the 2708 changes were off by 120% of their measured mean size, and 93% of the 1736 of a power of ten or more had the right sign. The check of ωB97M-V, whose marks were 2 powers of ten, 50% and 85%, was missed."], "members": [{"member": "n = 1", "note": "[Co(H₂O)₆]²⁺ + Cl⁻ ⇌ [CoCl(H₂O)₅]⁺ + H₂O.", "ωB97M-V": 7.4, "PBE0-D3(BJ)": 7.8, "r²SCAN-D4": 8.2, "LC-ωPBE-D3(BJ)": 8.0}, {"member": "n = 2", "note": "[CoCl(H₂O)₅]⁺ + Cl⁻ ⇌ [CoCl₂(H₂O)₄] + H₂O.", "ωB97M-V": 6.4, "PBE0-D3(BJ)": 6.8, "r²SCAN-D4": 7.0, "LC-ωPBE-D3(BJ)": 6.9}, {"member": "n = 3", "note": "[CoCl₂(H₂O)₄] + Cl⁻ ⇌ [CoCl₃(H₂O)₃]⁻ + H₂O.", "ωB97M-V": 4.1, "PBE0-D3(BJ)": 4.8, "r²SCAN-D4": 4.8, "LC-ωPBE-D3(BJ)": 4.6}, {"member": "n = 4", "note": "[CoCl₃(H₂O)₃]⁻ + Cl⁻ ⇌ [CoCl₄]²⁻ + 3 H₂O.", "ωB97M-V": 9.3, "PBE0-D3(BJ)": 11.6, "r²SCAN-D4": 10.6, "LC-ωPBE-D3(BJ)": 12.5}], "agreement": {"margin": 0.5, "all methods": {"on_each_member's_sign": {"agree": 4, "disagree": 0}, "on_each_pair's_order": {"agree": 6, "disagree": 0}}, "PBE0-D3(BJ) against ωB97M-V": {"on_each_member's_sign": {"agree": 4, "disagree": 0}, "on_each_pair's_order": {"agree": 6, "disagree": 0}, "mean_difference": 0.95, "mean_absolute_difference_as_percent_of_the_mean_size": 14.0, "mean_absolute_difference_in_changes_between_members_as_percent_of_their_mean_size": 36.1}, "r²SCAN-D4 against ωB97M-V": {"on_each_member's_sign": {"agree": 4, "disagree": 0}, "on_each_pair's_order": {"agree": 6, "disagree": 0}, "mean_difference": 0.85, "mean_absolute_difference_as_percent_of_the_mean_size": 12.5, "mean_absolute_difference_in_changes_between_members_as_percent_of_their_mean_size": 13.3}, "LC-ωPBE-D3(BJ) against ωB97M-V": {"on_each_member's_sign": {"agree": 4, "disagree": 0}, "on_each_pair's_order": {"agree": 6, "disagree": 0}, "mean_difference": 1.2, "mean_absolute_difference_as_percent_of_the_mean_size": 17.6, "mean_absolute_difference_in_changes_between_members_as_percent_of_their_mean_size": 49.4}}}, {"quantity": "the product's shortest bond from the centre to that ligand, in Å", "methods_and_checks": ["B3LYP-D4 in C-PCM water, with no outer waters. Each species' form was chosen by ωB97M-V, allowing for outer waters, and so needn't be its lowest without them, or in another method."], "members": [{"member": "n = 1", "note": "In [CoCl(H₂O)₅]⁺.", "B3LYP-D4": 2.375}, {"member": "n = 2", "note": "In [CoCl₂(H₂O)₄].", "B3LYP-D4": 2.391}, {"member": "n = 3", "note": "In [CoCl₃(H₂O)₃]⁻.", "B3LYP-D4": 2.418}, {"member": "n = 4", "note": "In [CoCl₄]²⁻.", "B3LYP-D4": 2.323}]}]}